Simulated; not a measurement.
{"formula": "RbMn(NO2)3", "space_group": "R3", "property": "Bader charges", "method": {"name": "r²SCAN+U (U = 1.7 eV on Mn), with Bader's analysis of the density", "program": "our DFT code", "known_error": "In our tests on over 100 crystals, our DFT code's and VASP's mean charges of an element differed by 0.01 e in the median, and by about 0.3 e at most, in perchlorates, where our DFT code's match a calculation with all the electrons."}, "notes": ["A Bader charge is not an oxidation state: in a salt it's usually smaller, and in an alloy it also counts how the atoms share the space.", "Our own script averages the atoms' charges, and gives any maximum of the density on a bond between two like atoms of a non-metal or metalloid to those atoms.", "The remaining notes are on the crystal's structure and ground state.", "In our tests on oxides of divalent Mn or Ni, the gap in r²SCAN with a U was mostly too narrow, by up to 1.8 eV.", "r²SCAN+U can choose the wrong magnetic order, or give one to a crystal that really has none."], "values": {"mean_charges_e": {"Rb": 0.91, "Mn": 1.55, "N": 0.45, "O": -0.64}, "mean_basin_volumes_Å3": {"Rb": 24.0, "Mn": 10.6, "N": 8.8, "O": 13.7}}, "structure": {"cell": {"a": 7.45, "c": 8.95}, "sites": [["Rb", "3a", 0, 0, 0], ["Mn", "3a", 0, 0, 0.4613], ["N", "9b", 0.1782, 0.3908, 0.3035], ["O", "9b", 0.1037, 0.4413, 0.9528], ["O", "9b", 0.1039, 0.7186, 0.4102]], "relaxed_in": "r²SCAN+U (U = 1.7 eV on Mn)", "starting_structure": "a calculated one from the Open Quantum Materials Database"}, "ground_state": {"method": "r²SCAN+U", "program": "our DFT code", "energy_above_hull_meV_per_atom": 190, "magnetic_order": "antiferromagnetic"}, "run_times": {"this_property": ["Our DFT code, r²SCAN+U single point with Bader charges (22 atoms, 5×5×5 k-mesh, spin-polarised): 26 s on 16 vCPUs (Intel Xeon)."]}}